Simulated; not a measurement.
{"formula": "Ba3Sr3As4P2", "space_group": "P-62m", "property": "Seebeck coefficient against doping and temperature", "of": {"carriers": "electrons"}, "method": {"name": "Boltzmann equation at a constant relaxation time, on HSE06's bands with spin–orbit coupling, as our own script fitted them to its levels and r²SCAN's", "program": "The DFT code and BoltzTraP2 26.3.1", "known_error": "In our tests on 16 doped crystals with gaps under 1 eV in r²SCAN, it missed 66 measured coefficients by 20 μV/K in the median, and nine in ten by under 70."}, "notes": ["BoltzTraP2 interpolated the bands from 132 k-points that symmetry leaves distinct, and misses further points near the edges by about 1 meV.", "Each mass is that of one parabolic band with as many electrons and the same conductivity or Seebeck coefficient. Those are of the electrons alone, and count the undoped crystal's own among them.", "While one sign of carrier conducts, the coefficient depends on how the relaxation time changes with energy, and not on its length. The second set of values has scattering in proportion to the density of states, which in doped crystals missed measurements by more, nearly always falling short, and sometimes had the wrong sign.", "Doping only moves the Fermi level in the static crystal's bands, which is crude at 10²¹ per cm³. Phonon drag and polarons are left out, and whether the crystal can be so doped or so heated isn't calculated."], "caution": "Some of these results are doubtful; see the notes after them.", "structure": {"cell": {"a": 8.37, "c": 6.387}, "sites": [["Ba", "3f", 0.3568, 0, 0], ["Sr", "3g", 0.6979, 0, 0.5], ["As", "4h", "1/3", "2/3", 0.3048], ["P", "2e", 0, 0, 0.1809]], "relaxed_in": "r²SCAN+rVV10", "starting_structure": "a calculated one from the Open Quantum Materials Database"}, "values": {"net_doping_per_cm3": [1e+18, 1e+19, 1e+20, 1e+21], "seebeck_coefficient_microvolt_per_K": {"300 K": [-405, -216, -79, -28], "600 K": [-510, -315, -146, -58], "900 K": [-534, -382, -201, -86]}, "seebeck_coefficient_with_scattering_by_density_of_states_microvolt_per_K": {"300 K": [-345, -161, -37, 14], "600 K": [-439, -245, -80, 8], "900 K": [-470, -300, -120, 0]}, "seebeck_coefficient_by_axis_microvolt_per_K": {"a": {"300 K": [-396, -207, -66, -42], "600 K": [-488, -293, -119, -51], "900 K": [-419, -347, -166, -79]}, "c": {"300 K": [-407, -218, -81, -27], "600 K": [-514, -319, -151, -59], "900 K": [-554, -387, -206, -86]}}, "conductivity_over_relaxation_time_1e18_per_ohm_m_s": {"300 K": [0.096, 0.94, 8.5, 54], "600 K": [0.087, 0.87, 8.0, 53], "900 K": [0.088, 0.78, 7.3, 50]}, "conductivity_over_relaxation_time_by_axis_1e18_per_ohm_m_s": {"a": {"300 K": [0.025, 0.24, 1.9, 5.0], "600 K": [0.02, 0.2, 1.6, 5.6], "900 K": [0.019, 0.16, 1.3, 5.8]}, "c": {"300 K": [0.24, 2.3, 22, 150], "600 K": [0.22, 2.2, 21, 150], "900 K": [0.22, 2.0, 19, 140]}}, "undoped_seebeck_coefficient_microvolt_per_K": {"600 K": -398, "900 K": -342}, "undoped_seebeck_coefficient_with_scattering_by_density_of_states_microvolt_per_K": {"600 K": -529, "900 K": -408}, "undoped_seebeck_coefficient_by_axis_microvolt_per_K": {"a": {"600 K": 119, "900 K": 81}, "c": {"600 K": -569, "900 K": -462}}, "undoped_conductivity_over_relaxation_time_1e18_per_ohm_m_s": {"600 K": 0.001, "900 K": 0.033}, "undoped_conductivity_over_relaxation_time_by_axis_1e18_per_ohm_m_s": {"a": {"600 K": 0.00037, "900 K": 0.011}, "c": {"600 K": 0.0022, "900 K": 0.077}}, "undoped_carriers_of_each_sign_per_cm3": {"600 K": 8200000000000000.0, "900 K": 3.2e+17}, "fermi_level_above_the_conduction_band_bottom_eV": {"300 K": [-0.06, 0.01, 0.14, 0.44], "600 K": [-0.17, -0.05, 0.11, 0.42], "900 K": [-0.31, -0.14, 0.07, 0.4]}, "conductivity_mass_in_electron_masses": {"300 K": [0.29, 0.3, 0.33, 0.52], "600 K": [0.32, 0.33, 0.35, 0.53], "900 K": [0.36, 0.36, 0.39, 0.57]}, "seebeck_mass_in_electron_masses": {"300 K": [0.5, 0.51, 0.59, 0.93], "600 K": [0.57, 0.57, 0.64, 0.98], "900 K": [0.64, 0.65, 0.7, 1.0]}, "highest_power_factor_over_relaxation_time_1e10_W_per_m_K2_s": {"300 K": 5.4, "600 K": 18, "900 K": 37}, "doping_at_that_power_factor_per_cm3": {"300 K": 5e+19, "600 K": 2e+20, "900 K": 9e+20}, "seebeck_coefficient_at_that_power_factor_microvolt_per_K": {"300 K": -112, "600 K": -103, "900 K": -88}, "with_a_coefficient_of_at_least_100_microvolt_per_K": {"highest_power_factor_over_relaxation_time_1e10_W_per_m_K2_s": {"900 K": 36}, "doping_at_that_power_factor_per_cm3": {"900 K": 7e+20}, "seebeck_coefficient_at_that_power_factor_microvolt_per_K": {"900 K": -100}}, "gap_of_these_bands_eV": 0.87}, "ground_state": {"method": "r²SCAN+rVV10", "program": "dft", "energy_above_hull_meV_per_atom": 19, "magnetic_order": "none"}, "notes_on_the_results": {"notes": ["The bands are r²SCAN's, corrected by a fit to HSE06's own levels at 34 k-points. Near the edges the fit misses a point that is left out of it by about 3 meV, on average.", "The bands have a gap of 0.87 eV, against a gap of 0.55 eV in r²SCAN with spin–orbit coupling. HSE06 was made self-consistent on a thin k-mesh, which can widen a narrow gap by about 0.05 eV.", "Within 0.3 eV of their bottom, the conduction bands have minima at A (one valley). Valleys with a barrier of under 15 meV between them count as one.", "The undoped crystal's own electrons and holes change the coefficient by 10 μV/K or more up to 10¹⁸ per cm³ at 900 K, and the second set's often at heavier doping and lower temperature too. Those values hang on the gap, and on giving electrons and holes the same relaxation time.", "The undoped values hang on the gap, and the coefficient above all on the assumption that electrons and holes have the same relaxation time. At 600 K they hold only for a perfect crystal, since a real one's defects can outnumber so few carriers. At 300 K the gap is too wide for the sums to give them.", "The values without an axis are for grains of all orientations side by side. It can conduct under 5% as well in the plane of a and b as it does at best, so the coefficient there is of little use, and a few carriers of the other sign can set it.", "The highest power factor is sought among the dopings of 10¹⁷ to 10²¹ per cm³ that give the coefficient the carriers' own sign, and leave the Fermi level within 0.5 eV of the gap. At 900 K its coefficient is under 100 μV/K in size, so the carriers' own conduction of heat would leave a poor thermoelectric.", "The remaining notes are on the crystal's structure and ground state.", "At its size, the gap in r²SCAN+rVV10 is typically 20 to 40% too narrow, by our tests, and can be under half the real one."]}, "run_times": {"this_property": ["r²SCAN single point, 2 runs (12 atoms): 19 s (36 k-points) and 24 s (150 k-points) on 4 vCPUs (AMD EPYC).", "r²SCAN single point with band energies (12 atoms, 80 k-points, bands at 64 k-points): 19 s on 16 vCPUs (AMD EPYC).", "r²SCAN single point with band energies, 2 runs (12 atoms, 80 k-points): 19 s (bands at 6 k-points) and 22 s (bands at 13 k-points) on 4 vCPUs (AMD EPYC).", "r²SCAN+SOC single point with band energies, 6 runs (12 atoms, 80 k-points): from 31 s (bands at 5 k-points) to 93 s (bands at 73 k-points) on 16 vCPUs (Intel Xeon), summing to 6.0 min.", "Gaussian-process model of a hybrid's correction to the bands, 3 runs: 1 to 2 s each on 4 vCPUs (Intel Xeon), summing to 5 s.", "HSE06+SOC single point with band energies, 2 runs (12 atoms, 12 k-points, light settings): 4.6 min (bands at 18 k-points) and 8.7 min (bands at 12 k-points) on 16 vCPUs.", "BoltzTraP2, band interpolation and Boltzmann transport (12 atoms, 18 bands, 132 irreducible k-points): 8 s on 4 vCPUs (Intel Xeon).", "BoltzTraP2, band interpolation and search for valleys (12 atoms, 18 bands, 132 irreducible k-points): 5 s on 4 vCPUs (Intel Xeon).", "Together these used 5.3 vCPU-hours."]}}